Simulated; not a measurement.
{"material": "amorphous Al₄₈La₂₃B₁₆Si₁₃ oxynitride with 31% N", "family": "silicate glasses and oxynitrides", "design": {"base": "Al", "second": "Si", "second_percent": 13, "third": "B", "third_percent": 16, "fourth": "La", "fourth_percent": 23, "nitrogen": 31}, "nominal_atomic_percent": {"Al": 20.38, "B": 6.79, "La": 9.77, "N": 17.84, "O": 39.7, "Si": 5.52}, "method": "One cell of this glass, which learned potentials quenched from the melt and DFT then relaxed. One cell's values scatter about the glass's. Springs kept the hot anions from pairing. So fast a quench leaves more disorder than a real glass has, and the composition may really crystallise or unmix. VASP then calculated the cells in r²SCAN+rVV10 at one k-point, without spin. A learned potential proposes how the ions follow a strain or a field, and directions in which it slides are pinned. That can leave one cell's modulus a fifth too high. The moduli are Voigt's averages, an upper bound. Neighbours are counted within 1.32 times the cation's usual distance to its three nearest anions, and their means are over the cations. The mean bond length averages each kind of bond's median. The formation energy is from the elements' crystals and molecules, with no correction. The electrons' responses are plain r²SCAN's. The spectrum is of independent electrons on a finer mesh, with the empty bands raised by HSE06's shift. Tauc's line is fitted where α is 30,000 to 200,000 per cm, and no gap is given where it ends well below the cells' lowest transitions. The index is at 633 nm, from ε∞ in a finite field, with that spectrum's dispersion.", "check_against_measurements": {"summary": "Against measurements on dense films and bulk glasses of oxides and oxynitrides, this method's mean error, and its root-mean-square error in a change, were: density 1% low and 5% (45 cases); Young's modulus 18% low and 21% (29 cases); index 1% high and 3% (34 cases); dielectric constant κ 3% low and 37% (76 cases); Tauc gap 13% low and 23% (31 cases, and 1 with no value). Over amorphous materials of all sorts, they were 1% high and 2% for 50 bond lengths, and 1% high and 13% for 53 coordination numbers. No formation energy or thermal conductivity was compared.", "properties": {"density": {"bar": "met", "least_change_taken_as_resolved": "12%"}, "Young's modulus": {"bar": "missed, with an error in a change of 21% (23% among films), against a bar of 11% and 64% for predicting no change", "least_change_taken_as_resolved": "26%"}, "refractive index": {"bar": "missed, with an error in a change of 4.1% among films, against a bar of 3.5% and 19% for predicting no change", "least_change_taken_as_resolved": "7%"}, "dielectric constant κ": {"bar": "missed, with an error in a change of 37% (45% among films), against a bar of 15% and 90% for predicting no change", "least_change_taken_as_resolved": "57%"}, "Tauc gap": {"bar": "missed, with an error in a change of 23%, against a bar of 9% and 39% for predicting no change", "least_change_taken_as_resolved": "26%"}, "mean bond length": {"bar": "missed, with an error in a change of 2.7% among films, against a bar of 2% and 22% for predicting no change", "least_change_taken_as_resolved": "4%"}, "mean coordination number": {"bar": "missed, with an error in a change of 13% (15% among films), against a bar of 10% and 69% for predicting no change", "least_change_taken_as_resolved": "17%"}}}, "atoms_in_the_cell": {"Al": 21, "B": 7, "La": 10, "N": 18, "O": 40, "Si": 5}, "density_g_per_cm3": 3.99, "youngs_modulus_gpa": 107.803, "mean_coordination": 4.791, "mean_bond_length_angstrom": 2.036, "formation_energy_ev_per_atom": -2.625, "bulk_modulus_gpa": 71.375, "shear_modulus_gpa": 43.181, "failures": [], "structure_from_the_learned_potential": {"cubic_cell_side_angstrom": 10.899, "positions_angstrom": {"Al": [[2.196, 3.271, 2.398], [2.785, 4.088, 8.564], [6.959, 4.496, 10.531], [2.306, 1.721, 10.701], [10.383, 1.612, 1.877], [6.202, 2.142, 8.963], [7.623, 7.047, 10.812], [2.325, 1.21, 5.6], [9.568, 8.368, 9.476], [8.437, 4.017, 2.021], [6.525, 9.399, 0.236], [8.598, 7.349, 6.576], [3.26, 1.036, 8.373], [0.324, 5.323, 2.719], [1.157, 0.157, 3.392], [0.593, 2.681, 7.954], [7.604, 1.28, 0.229], [10.583, 0.465, 10.264], [1.498, 8.088, 2.11], [6.933, 6.361, 2.496], [1.349, 8.41, 9.896]], "B": [[6.709, 4.636, 4.328], [3.765, 9.785, 9.759], [3.184, 8.278, 7.717], [2.063, 4.639, 4.69], [4.499, 2.464, 6.853], [10.429, 7.309, 4.141], [4.778, 0.414, 10.474]], "La": [[0.219, 9.979, 7.019], [4.047, 6.347, 0.679], [5.42, 5.701, 7.772], [0.668, 6.255, 6.85], [9.018, 9.547, 2.245], [9.963, 2.128, 4.965], [5.129, 0.346, 3.898], [4.094, 6.865, 4.471], [7.087, 9.913, 7.819], [0.065, 5.462, 10.544]], "N": [[9.981, 7.424, 5.359], [10.6, 1.112, 8.593], [9.099, 8.647, 7.744], [6.776, 3.839, 8.716], [5.197, 9.962, 10.052], [5.588, 4.509, 5.053], [2.948, 8.841, 9.099], [3.324, 0.257, 10.172], [7.742, 1.101, 9.172], [9.343, 3.126, 7.462], [4.252, 2.083, 5.476], [5.524, 1.576, 10.871], [0.079, 7.166, 2.928], [2.244, 2.428, 9.051], [3.014, 3.985, 3.858], [4.966, 1.475, 7.817], [7.714, 4.883, 3.525], [5.18, 2.537, 2.844]], "O": [[7.786, 8.894, 9.998], [7.07, 7.995, 5.938], [1.173, 9.753, 2.23], [9.222, 2.603, 2.773], [5.26, 4.186, 0.447], [6.503, 7.876, 1.079], [8.247, 5.709, 7.217], [2.052, 8.158, 6.917], [5.325, 8.869, 4.216], [3.218, 2.567, 1.076], [2.841, 0.402, 4.003], [7.681, 3.053, 0.641], [1.625, 7.496, 0.439], [1.63, 4.762, 1.613], [4.051, 3.717, 7.342], [7.594, 5.56, 1.036], [3.456, 5.499, 9.314], [8.776, 0.573, 6.704], [2.987, 7.449, 2.671], [6.406, 6.237, 9.826], [0.293, 7.34, 8.975], [1.005, 2.041, 2.868], [0.691, 4.672, 4.33], [1.163, 2.508, 6.247], [2.475, 0.214, 7.072], [5.225, 6.122, 2.646], [10.188, 0.292, 3.094], [9.384, 7.302, 10.899], [2.481, 5.475, 5.697], [8.92, 4.841, 9.645], [9.328, 0.746, 0.589], [0.663, 0.273, 5.141], [10.869, 9.611, 10.056], [4.403, 7.879, 7.277], [9.997, 4.759, 1.655], [7.555, 10.155, 4.234], [0.983, 4.465, 8.313], [7.086, 10.695, 1.256], [0.731, 1.402, 0.447], [7.671, 7.731, 3.374]], "Si": [[4.936, 2.763, 1.171], [6.918, 8.69, 4.455], [4.542, 3.337, 4.282], [9.012, 1.518, 8.049], [8.363, 4.338, 8.184]]}}, "structure_relaxed_by_dft": {"cubic_cell_side_angstrom": 10.844, "positions_angstrom": {"Al": [[2.183, 3.275, 2.39], [2.77, 4.045, 8.489], [6.97, 4.491, 10.433], [2.264, 1.729, 10.645], [10.284, 1.635, 1.864], [6.177, 2.117, 8.901], [7.582, 7.028, 10.777], [2.35, 1.147, 5.539], [9.507, 8.344, 9.463], [8.367, 4.01, 2.025], [6.46, 9.355, 0.279], [8.565, 7.348, 6.562], [3.235, 0.978, 8.324], [0.31, 5.32, 2.744], [1.16, 0.174, 3.33], [0.583, 2.629, 7.887], [7.531, 1.271, 0.247], [10.492, 0.465, 10.203], [1.476, 8.061, 2.08], [6.875, 6.333, 2.494], [1.331, 8.376, 9.84]], "B": [[6.677, 4.645, 4.355], [3.733, 9.726, 9.717], [3.196, 8.231, 7.66], [2.064, 4.578, 4.733], [4.522, 2.373, 6.804], [10.4, 7.37, 4.154], [4.739, 0.416, 10.43]], "La": [[0.197, 9.849, 6.94], [4.03, 6.333, 0.707], [5.374, 5.638, 7.7], [0.641, 6.157, 6.805], [9.034, 9.471, 2.194], [9.894, 2.082, 4.945], [5.184, 0.33, 3.689], [4.026, 6.871, 4.511], [6.963, 9.859, 7.787], [0.082, 5.431, 10.502]], "N": [[9.977, 7.559, 5.38], [10.552, 1.042, 8.507], [8.973, 8.644, 7.755], [6.767, 3.806, 8.614], [5.173, 9.91, 9.99], [5.555, 4.514, 5.085], [2.916, 8.807, 9.026], [3.276, 0.238, 10.177], [7.708, 1.078, 9.135], [9.342, 3.086, 7.43], [4.297, 2.025, 5.421], [5.488, 1.58, 10.811], [0.059, 7.17, 2.928], [2.231, 2.383, 8.973], [2.99, 3.943, 3.876], [4.959, 1.37, 7.782], [7.672, 4.892, 3.532], [5.179, 2.607, 2.805]], "O": [[7.778, 8.889, 10.055], [7.028, 7.916, 5.893], [1.135, 9.73, 2.14], [9.103, 2.575, 2.793], [5.24, 4.202, 0.385], [6.378, 7.806, 1.073], [8.351, 5.677, 7.153], [2.084, 8.048, 6.836], [5.304, 8.832, 4.186], [3.195, 2.596, 1.05], [2.855, 0.396, 3.915], [7.637, 3.045, 0.631], [1.617, 7.441, 0.424], [1.645, 4.801, 1.643], [4.069, 3.624, 7.319], [7.547, 5.538, 1.041], [3.427, 5.471, 9.23], [8.678, 0.575, 6.633], [2.967, 7.474, 2.679], [6.43, 6.22, 9.718], [0.264, 7.325, 8.903], [0.981, 2.047, 2.842], [0.681, 4.695, 4.373], [1.199, 2.473, 6.188], [2.47, 0.156, 7.021], [5.173, 6.077, 2.687], [10.127, 0.295, 3.068], [9.349, 7.263, 0.043], [2.507, 5.381, 5.77], [8.869, 4.792, 9.619], [9.241, 0.721, 0.6], [0.684, 0.235, 5.082], [10.808, 9.563, 10.051], [4.449, 7.882, 7.248], [9.956, 4.702, 1.669], [7.523, 10.124, 4.239], [0.952, 4.417, 8.307], [6.977, 10.657, 1.321], [0.657, 1.496, 0.41], [7.654, 7.711, 3.326]], "Si": [[4.917, 2.794, 1.138], [6.9, 8.65, 4.429], [4.54, 3.327, 4.274], [8.965, 1.477, 7.996], [8.362, 4.305, 8.124]]}}, "run_times": ["melt and quench on the learned potential PET-MAD-S 1.6, 6 runs (99 to 101 atoms): 4,846 to 6,591 s each on 4 vCPUs (AMD EPYC).", "r²SCAN+rVV10 relaxation in VASP, 6 runs (99 to 101 atoms): 410 to 1,268 s each on 16 vCPUs (AMD EPYC).", "r²SCAN response to a field in VASP, 4 runs (99 to 101 atoms): 1,200 to 1,924 s each on 16 vCPUs (AMD EPYC).", "r²SCAN+rVV10 force constants in VASP, 4 runs (99 to 101 atoms): 455 to 864 s each on 16 vCPUs (AMD EPYC, Intel Xeon).", "r²SCAN+rVV10 elastic constants in VASP, 6 runs (99 to 101 atoms): 720 to 1,636 s each on 16 vCPUs (AMD EPYC, Intel Xeon).", "HSE06 levels in VASP, 4 runs (99 to 101 atoms): 229 to 316 s each on 16 vCPUs (AMD EPYC).", "r²SCAN optical spectrum in VASP, 4 runs (99 to 101 atoms): 497 to 959 s each on 16 vCPUs (AMD EPYC, Intel Xeon)."]}